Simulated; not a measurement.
{"formula": "Ba4Sn3O10", "space_group": "I4/mmm", "property": "point defect", "of": {"defect": "Cl on O's site", "site": ["O", "4e", 0, 0, 0.2078]}, "method": {"name": "HSE06 supercell at one k-point, with the atoms held where r²SCAN left them after a search in PBEsol, and corrected for its size", "program": "VASP 6.6.1, with our DFT code for the band gap and the permittivities, and pydefect 0.10.1 for the correction", "known_error": "Twenty donors' levels were 0.13 eV from measured ones on average, but the eight deeper than 0.1 eV were 0.3 off and the worst 1.2."}, "notes": ["Only the nearest neighbours are listed, so longer bonds may be left out.", "The remaining notes are on the crystal's structure and ground state.", "The gap of an oxide of Zn, Cd, In or tetravalent Sn in r²SCAN is often half the real one."], "caution": "Some of these results are doubtful; see the notes after them.", "structure": {"cell": {"a": 4.143, "c": 29.83}, "sites": [["Ba", "4e", 0, 0, 0.2969], ["Ba", "4e", 0, 0, 0.4313], ["Sn", "2a", 0, 0, 0], ["Sn", "4e", 0, 0, 0.1387], ["O", "4c", 0, 0.5, 0], ["O", "4e", 0, 0, 0.0692], ["O", "4e", 0, 0, 0.2078], ["O", "8g", 0, 0.5, 0.1379]], "relaxed_in": "r²SCAN", "starting_structure": "a calculated one from the Alexandria database"}, "values": {"host_band_gap_eV": 3.13, "stable_charges": [1, 0], "transition_levels": [{"charges": "+1/0", "above_valence_band_eV": 3.11, "below_conduction_band_eV": 0.01, "kind": "shallow donor"}]}, "ground_state": {"method": "r²SCAN", "program": "our DFT code", "energy_above_hull_meV_per_atom": 0, "magnetic_order": "none"}, "notes_on_the_results": {"notes": ["Charges from +1 to −1 were calculated, in a supercell of 85 atoms whose images lie 9.3 Å apart. There, at one mean-value k-point, away from Γ, VASP relaxed eleven defect structures with PBEsol, and then, with r²SCAN, the best at each charge that the defect held. A relaxation stops, often at its first step in the second functional, once it is predicted to gain under 4 meV more in the first or 8 meV in the second, and that gain is counted. One that runs out of steps may have up to 50 meV left. The size correction (after Kumagai and Oba) uses a static permittivity of 14.9 to 18.6 by axis. Of three sites it is on the one that is lowest at a charge of +1, by 1.22 and 1.54 eV in PBEsol. Its other charges were started only there, and on another site its levels may differ. Of the four sites that O has, only three were calculated.", "VASP then ran HSE06 on two of the defect's structures and on the perfect cell, with the atoms held. Those are the states that were stable in r²SCAN or might become so, and the hybrid hasn't tested any other charge. The valence-band top is the perfect cell's highest level, moved by r²SCAN's step from its k-point to the true top, and the gap of 3.1 eV is HSE06's by our DFT code. These values leave out spin–orbit coupling, which hardly changes the ground state's gap.", "As the Fermi level rises through the gap, the defect's charge goes from +1 to 0. (+1/0) is shallow: no deeper state of its electron was found, and a hydrogen-like model with a calculated band mass of 0.34 free-electron masses binds it by roughly 0.015 eV. No negative state was found to be stable in the gap.", "Counting from the valence-band top, the study from r²SCAN's energies, in the same gap, has (+1/0) shallow, about 0.015 eV from the conduction-band bottom by a hydrogen-like model.", "At a charge of +1, it has 1 Sn at 2.53 Å, 5 Ba at 2.76 to 3.10 Å and 4 O at 3.08 Å, where O had 1 Sn at 2.06 Å, 5 Ba at 2.66 to 2.93 Å and 4 O at 2.94 Å, and lies 0.3 Å off the site.", "In HSE06 some of the charge is in a band at a charge of 0, so that state is left out.", "At a charge of −1 the extra electrons spread widely from each of the search's usual starting structures that settled in PBEsol, whose conduction band lies too low. So three distorted starting structures were relaxed again at a k-point where that band lies 1.40 eV higher. None gave a settled structure with those electrons localised in the gap. A DX centre isn't ruled out.", "These further numbers aren't settled. A state at a charge of 0 isn't counted, since some of the charge is in a band. If it is counted, then by HSE06's own states, at +1 and 0, (+1/0) lies 0.56 eV inside the conduction band. The energy of so spread an electron depends on the cell. At its one k-point, the perfect crystal's lowest empty level lies 0.75 eV above the conduction-band bottom, and the electron gains up to 0.10 eV by exchange with itself.", "A shallow level's depth isn't the hybrid's own, since the model takes its mass and permittivity from the study in r²SCAN. HSE06 often makes so wide a gap too narrow, by a few tenths of an eV or, in the widest, by over 2 eV, so levels may lie further from one edge or both than is given, and one just inside the true gap may be missed."]}, "run_times": {"this_property": ["Our DFT code, r²SCAN single point (17 atoms, 49 k-points): 8 s on 4 vCPUs (AMD EPYC).", "Our DFT code, HSE06 single point with band energies (17 atoms, 49 k-points, bands at 2 k-points): 71 s on 16 vCPUs (AMD EPYC).", "Our DFT code, r²SCAN single point with band energies (17 atoms, 81 k-points, bands at 4 k-points): 13 s on 4 vCPUs (AMD EPYC).", "Our DFT code, r²SCAN DFPT Γ-point phonons, permittivity and Born charges with their ground state (17 atoms, 81 k-points, further k-points of its own for the field's response): 46 s on 16 vCPUs (AMD EPYC).", "pydefect, finite-size charge corrections, 12 runs: 2 to 3 s each on 4 vCPUs (AMD EPYC), summing to 27 s.", "Its runs, timed or not, include those on the perfect crystal, and the semilocal search for the defect's structures."]}}